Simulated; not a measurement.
{"fragment": "SiFCH3", "formula": "SiCH3F", "face": "Mo₃Si(110)", "about": "Part of a network of reactions for the thermal atomic layer deposition of Mo3Si on itself. The slab was cut from the crystal at rev-vdW-DF2's lattice (a = 4.891 Å), and is 6.7 Å thick, with its lowest 44% of atoms held and Si outermost. In rev-vdW-DF2 it had the lowest surface energy of 15 endings of 5 low-index faces that aren't polar, each in its smallest cell, at chemical potentials midway between those of the film's equilibria with its two neighbouring solids. In rev-vdW-DF2's tests of this slab with Cl, CO and an adatom, a finer k-mesh than the energies' moved an energy of adsorption by up to 0.008 eV (0.5%), a wider cell (where the site was the same) by 0.005 eV (0.3%), and more held layers by 0.05 eV (3.1%), where the percentages are of those energies' mean size.", "method": "Plane-wave PAW DFT. rev-vdW-DF2 made the structures and vibrations, from starts that learned potentials proposed, and r²SCAN+rVV10, optB88-vdW and RPBE are single points on those structures. optB88-vdW is close kin to rev-vdW-DF2, so their agreement shows little, and RPBE has no dispersion, so it binds large fragments too weakly. A star marks what is adsorbed. Each fragment is alone in its cell on a clean face, where a film that grows is crowded and rough. Energies are electronic, with no zero-point energy unless they say so. The slab is Mo48Si24, with its lowest 32 atoms held, in a cell of 1.35 nm² by 22.5 Å, with a dipole correction. Its k-mesh is 2×2 shifted for structures and 3×3 shifted for energies, which are extrapolated from a Gaussian smearing of 0.2 eV. Each energy had a search for lower electronic states. rev-vdW-DF2's also tested for a magnet, and the other methods have spin only where it found one. Free molecules and solids were relaxed in rev-vdW-DF2 too, in cells and meshes of their own, and each method has one cutoff for them and the slab. Atoms count as bonded within 1.22 times the sum of their covalent radii plus 0.1 Å, and hollows of different stacking aren't told apart. Wavenumbers are with the slab held still, so by the reduced mass the stretch of a bond to one of its atoms is too low, by up to about half where that atom is much the lighter.", "search": "The learned potential PET-MAD relaxed 112 starts, which were made by docking it at random sites. It then tried 64 changes to the lowest. Another learned potential relaxed 144 more starts. DFT relaxed 5 of the proposed structures.", "known_errors": ["Against 9 binding energies of H, O and small molecules on Ru, Rh and Ir, derived from measurements, the mean absolute error was 0.33 eV (29% of the mean size) in rev-vdW-DF2, 0.49 (43%) in r²SCAN+rVV10, 0.33 (29%) in optB88-vdW and 0.29 (25%) in RPBE. In rev-vdW-DF2, all of them were too strong. RPBE's error is mostly that of NH₃ and two alkanes, which it binds too weakly or not at all. In rev-vdW-DF2, 7 differences between them of over 0.2 eV (0.61 on average) were 25% off, and 100% had the right sign. So rev-vdW-DF2 missed our pass mark (0.2 eV and 25%, with differences under 50% off and 85% right in sign). Trends between faces are barely tested. No measured case had a halogen, a precursor or a large ligand, or was on Mo or a compound.", "A random 75 early fragments were searched again, about three times as hard and from another seed. In rev-vdW-DF2 that found a state over 0.1 eV lower (3% of a mean formation energy) in 6 of them, by at most 0.8 eV. The larger ones among them had had about 50 to 65 starts on PET-MAD, where later ones have 112."], "formation_energy_eV": {"reaction": "CH4(g) + SiH4(g) + HF(g) → SiFCH3* + 3 H2(g)", "rev-vdW-DF2": -1.67, "r²SCAN+rVV10": -1.71, "optB88-vdW": -1.69, "RPBE": -0.99, "range": "0.72 eV, 48% of their mean size (0.04 eV without RPBE)", "signs": "agree"}, "in_rev-vdW-DF2": {"bonded": "Si to 1 Mo and 1 Si", "bonds_to_the_slab_Å": {"Si5–Si(s)": [2.46], "Si5–Mo(s)": [2.47]}, "own_bonds_Å": {"C1–H2": 1.1, "C1–H3": 1.1, "C1–H4": 1.1, "C1–Si5": 1.88, "Si5–F6": 1.64}, "bader_charge_e": -0.02, "bader_charges_e": {"C1": -0.71, "H2": 0.03, "H3": 0.03, "H4": 0.01, "Si5": 1.5, "F6": -0.88}, "work_function_eV": {"clean": 4.7, "with_it": 4.71}, "d_band_centre_of_the_bonded_atoms_when_clean_eV": -0.28, "largest_move_of_a_slab_atom_Å": 0.14, "wavenumbers_cm-1": "42 83 94 146 170 197 216 317 679 732 743 800 1221 1391 1397 2933 3013 3029", "poses_and_their_eV_above_it_on_the_structures_mesh": [["Si to 1 Mo and 1 Si", 0.0], ["Si to 1 Mo and 1 Si", 0.09], ["Si to 1 Mo and 2 Si", 0.27]], "structure_Å": "C1 0.00 0.00 3.09; H2 0.48 0.69 3.80; H3 -0.70 -0.63 3.65; H4 0.78 -0.63 2.64; Si5 -0.91 0.99 1.77; F6 -2.13 1.65 2.64; Mo(s) -0.28 1.80 -0.48; Si(s) -1.86 -0.45 0.02"}, "run_times": ["a search for a fragment's poses with the learned potential PET-MAD (78 atoms): 552 s on 16 vCPUs (AMD EPYC).", "relaxations with a learned potential, and not DFT (78 atoms): 21 s on one shared H100.", "rev-vdW-DF2 relaxation of a slab, 6 runs (72 to 78 atoms): 31 to 226 s each on 16 vCPUs (AMD EPYC).", "rev-vdW-DF2 single point on a slab, with a search for lower electronic states, 3 runs (72 to 78 atoms): 19 to 442 s each on 16 vCPUs (AMD EPYC).", "r²SCAN+rVV10 single point on a slab, with a search for lower electronic states, 2 runs (72 to 78 atoms): 95 to 296 s each on 16 vCPUs (AMD EPYC).", "optB88-vdW single point on a slab, with a search for lower electronic states, 2 runs (72 to 78 atoms): 30 to 85 s each on 16 vCPUs (AMD EPYC).", "RPBE single point on a slab, with a search for lower electronic states, 2 runs (72 to 78 atoms): 39 to 60 s each on 16 vCPUs (AMD EPYC).", "rev-vdW-DF2 force constants of an adsorbate by finite differences in the DFT code (78 atoms): 778 s on 16 vCPUs (AMD EPYC)."]}